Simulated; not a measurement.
{"formula": "LaPdPt2", "space_group": "P4/mmm", "property": "Bader charges", "method": {"name": "r²SCAN, with Bader's analysis of the density", "program": "our DFT code", "known_error": "In our tests on over 100 crystals, our DFT code's and VASP's mean charges of an element differed by 0.01 e in the median, and by about 0.3 e at most, in perchlorates, where our DFT code's match a calculation with all the electrons."}, "notes": ["A Bader charge is not an oxidation state: in a salt it's usually smaller, and in an alloy it also counts how the atoms share the space.", "Our own script averages the atoms' charges, and gives any maximum of the density on a bond between two like atoms of a non-metal or metalloid to those atoms.", "Electrons between the atoms, as in an electride, count as an atom's unless the density has a maximum there.", "The values leave out spin–orbit coupling."], "caution": "The crystal's structure or ground state is in some doubt; see the notes after the results.", "values": {"mean_charges_e": {"La": 1.55, "Pd": -0.27, "Pt": -0.64}, "mean_basin_volumes_Å3": {"La": 17.2, "Pd": 17.1, "Pt": 20.1}}, "structure": {"cell": {"a": 4.163, "c": 4.305}, "sites": [["La", "1a", 0, 0, 0], ["Pd", "1c", 0.5, 0.5, 0], ["Pt", "2e", 0, 0.5, 0.5]], "relaxed_in": "r²SCAN", "starting_structure": "a calculated one from the Alexandria database"}, "ground_state": {"method": "r²SCAN", "program": "our DFT code", "energy_above_hull_meV_per_atom": 85, "magnetic_order": "none"}, "notes_on_the_results": {"notes": ["The remaining notes are on the crystal's structure and ground state.", "Another structure of this formula, one from Alexandria in space group R-3m, lies 82 meV per atom below the crystal."]}, "run_times": {"this_property": ["Our DFT code, r²SCAN single point with Bader charges (4 atoms, 2,816 k-points): 24 s on 4 vCPUs (Intel Xeon)."]}}